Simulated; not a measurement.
{"formula": "C16H13ClO3", "space_group": "P-1", "property": "orbital make-up of the electronic states", "method": {"name": "r²SCAN+rVV10, with Löwdin's projections of the states", "program": "our DFT code", "known_error": "In our tests on 61 crystals, our DFT code and VASP agreed within 0.05 eV on a centre and 1 point on a share nine times in ten, but another choice of orbitals often changes a share by 10 to 60% of itself, and typically moves a centre by 0.1 eV, or by 0.3 for an early metal's d and 0.7 for a metal's p."}, "notes": ["Our DFT code projects the states on free atoms' orbitals, made orthogonal by Löwdin's method, and our own script averages over energy, so counts and shares are approximate.", "A shell's centre is the mean energy of the middle 80% of its filled states, over all its element's atoms, and its marks are the means around their 10% and 90% points. Its count includes its share of the bonds, so a formally empty shell has one too.", "Energies are from the valence-band top, and states are counted down to −12 eV. A shell may have gaps between its marks, so its centre is a mean and needn't be a level. Weight in a distant band can pull a mark far out, and the centre too.", "The shares of the highest filled and the lowest empty state are means over any states that are degenerate with them. Those within 0.3 eV can differ, since a flatter band nearby can outweigh that state.", "The rest of the states lies in shells that aren't named, such as most elements' outer s, or in no orbital, as between the atoms.", "The remaining notes are on the crystal's structure and ground state.", "In a crystal of molecules, the gap in r²SCAN+rVV10 was typically 35 to 45% narrower than by G₀W₀ in our tests."], "caution": "Some of these results are doubtful; see the notes after them.", "values": {"filled_shells": {"C 2p": {"electrons_per_atom": 2.7, "centre_eV": -5.41, "lower_mark_eV": -9.8, "upper_mark_eV": -1.5}, "H 1s": {"electrons_per_atom": 0.7, "centre_eV": -5.99, "lower_mark_eV": -10.2, "upper_mark_eV": -3.2}, "O 2p": {"electrons_per_atom": 4.4, "centre_eV": -4.42, "lower_mark_eV": -8.4, "upper_mark_eV": -0.8}, "Cl 3p": {"electrons_per_atom": 5.1, "centre_eV": -3.73, "lower_mark_eV": -7.0, "upper_mark_eV": -1.9}}, "shares_within_0.3_eV_of_the_valence_band_top_percent": {"C 2p": 57, "O 2p": 38, "H 1s": 3, "the rest": 2}, "shares_within_0.3_eV_of_the_conduction_band_bottom_percent": {"C 2p": 75, "O 2p": 18, "H 1s": 3, "the rest": 4}, "shares_of_the_highest_filled_state_percent": {"C 2p": 62, "O 2p": 33, "H 1s": 3, "the rest": 1}, "shares_of_the_lowest_empty_state_percent": {"C 2p": 74, "O 2p": 18, "H 1s": 3, "the rest": 5}}, "structure": {"cell": {"a": 4.834, "b": 11.798, "c": 11.91, "alpha": 108.39, "beta": 95.71, "gamma": 91.3}, "sites": [["C", "2i", 0.0054, 0.4226, 0.3207], ["C", "2i", 0.0033, 0.7026, 0.7092], ["C", "2i", 0.0408, 0.9082, 0.1023], ["C", "2i", 0.0469, 0.9164, 0.3387], ["C", "2i", 0.1385, 0.1626, 0.7493], ["C", "2i", 0.1443, 0.1669, 0.8678], ["C", "2i", 0.1903, 0.5246, 0.7365], ["C", "2i", 0.2006, 0.7737, 0.7958], ["C", "2i", 0.2055, 0.3723, 0.0159], ["C", "2i", 0.2236, 0.9929, 0.307], ["C", "2i", 0.2247, 0.9891, 0.1894], ["C", "2i", 0.2396, 0.6084, 0.4336], ["C", "2i", 0.34, 0.2555, 0.9612], ["C", "2i", 0.3901, 0.5964, 0.8261], ["C", "2i", 0.392, 0.7214, 0.8572], ["C", "2i", 0.3981, 0.4586, 0.1143], ["H", "2i", 0.0393, 0.9044, 0.0102], ["H", "2i", 0.019, 0.3543, 0.0544], ["H", "2i", 0.0502, 0.9199, 0.4307], ["H", "2i", 0.0506, 0.6496, 0.4671], ["H", "2i", 0.1522, 0.2573, 0.336], ["H", "2i", 0.1367, 0.4129, 0.9482], ["H", "2i", 0.1941, 0.4286, 0.7164], ["H", "2i", 0.2019, 0.8702, 0.8196], ["H", "2i", 0.2836, 0.2206, 0.7255], ["H", "2i", 0.2829, 0.6323, 0.3552], ["H", "2i", 0.3626, 0.0494, 0.1658], ["H", "2i", 0.4133, 0.6378, 0.5034], ["H", "2i", 0.5261, 0.2735, 0.9226], ["O", "2i", 0.2122, 0.4819, 0.4058], ["O", "2i", 0.3728, 0.5669, 0.1445], ["O", "2i", 0.4296, 0.204, 0.0532], ["Cl", "2i", 0.4423, 0.0991, 0.4173]], "relaxed_in": "r²SCAN+rVV10", "starting_structure": "a measured one from the Crystallography Open Database"}, "ground_state": {"method": "r²SCAN+rVV10", "program": "our DFT code", "energy_above_hull_meV_per_atom": 232, "magnetic_order": "none"}, "notes_on_the_results": {"notes": ["What a shell has below the lowest energy that is counted, as in the 2s bands of N, O and F, is left out, so its count can be short. That limit may run through a band here, so the marks and centres of H 1s may depend on it.", "The remaining notes are on the crystal's structure and ground state.", "Its volume ends 8% smaller than in the measured structure from which it began. The calculation leaves out thermal and zero-point expansion."]}, "run_times": {"this_property": ["Our DFT code, r²SCAN+rVV10 single point with density of states (66 atoms, 45 k-points, 300-point k-mesh for the density of states): 1.8 min on 16 vCPUs (AMD EPYC)."]}}